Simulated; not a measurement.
{"material": "Ru(0001) on LaScO₃(010) (orthorhombic perovskite structure)", "family": "metal films on oxides and halides", "design": {"metal": "Ru(0001)", "substrate": "LaScO3(010)"}, "interface": "Ru(0001) on LaScO₃(010) (orthorhombic perovskite structure)", "metal_structure": "hcp", "model": "A clean film on a clean face, at 0 K. It is strained to a common cell with at least six of its atoms to a layer, and never to a smaller one or a multiple of that, even where the two lattices match, so it usually meets the face at many different sites. The work of adhesion is the work to part them, or twice the metal's surface energy if that is less. The contact angle follows from it by the Young–Dupré equation.", "method": "r²SCAN+rVV10 with PAW, in the DFT code. The learned potential PET-MAD searched for the face's reconstruction and the film's placing, and DFT relaxed the lowest that it found, with the ceramic's lower half held and the film's outer layers rigid. There is no dipole correction. The film was laid on two reconstructions. The first is from a search of the face's smallest cell, and the second is the lowest that fits this cell from further searches, of larger cells too. The work is counted from the more stable interface, which is the second, to the lower of the two bare slabs and of the two free films. The structures, the distances and the work before the sides relax are that interface's. The ceramic's surface energy is that of the lowest reconstruction that PET-MAD found in short searches of the face's smallest cell and of larger ones, by r²SCAN+rVV10, with its own PAW datasets and a smooth cutoff centred on 540 eV. It was relaxed on the slab's top, and the underside's share was taken off, so that the value is for a slab with it on both faces. A longer search might lower it. Each material's crystal, the ceramic's surface energy and the metal's were calculated once beforehand, and aren't among this design's timed runs. The crystals are from the DFT code, and a surface energy whose method isn't given above is from the DFT code.", "check_against_measurements": {"summary": "The work of adhesion was compared with published wetting, mostly read at second hand (Harding 1970, Ogino 1973, Li 1992, Gladkikh 2015, and others). Nearly all is of liquid drops, whose works were divided by 0.78, the median ratio of the liquids' measured tensions to the calculated surface energies. On 46 pairs, changes were 0.73 J/m² off, against 0.84 for predicting none, but changes of substrate alone were no better than predicting none, and Fe, Co and Ni on silica came out about 1 J/m² too low. So the least change is supported only for a change of metal. A single contact angle, fitted to all pairs, does better, at 0.60. Pairs that reacted in the laboratory were left out, though some are allowed here, such as Ti on MgO. The angle was not scored, and the height and the barrier are unchecked. Three pairs that were found later, on Y₂O₃ and BaTiO₃, were missed by 0.4 to 0.6 J/m², and leave those figures nearly as they are. Only 16 of the listed crystals were compared, so the rest are unchecked, as are films of Sb, Bi and compounds.", "properties": {"work of adhesion": {"bar": "missed, with an error in a change of 0.73 J/m² where at most 0.45 was allowed, and 73% of signs right where 80% were needed", "least_change_taken_as_resolved": "0.8 J/m²"}}, "failed": {"a work of adhesion's change between two substrates": "an error in a change of 0.68 J/m², against a bar of 0.45 and 0.60 for predicting no change"}}, "warnings": ["This face is polar, so half of its outermost plane was moved to the slab's other side. A real one may be compensated otherwise."], "caution": "Some of these results are doubtful; see the notes after them.", "work_of_adhesion_J_per_m2": 1.28, "work_to_part_J_per_m2": 1.28, "work_to_part_before_sides_relax_J_per_m2": 1.89, "work_to_part_by_PET_MAD_J_per_m2": 0.74, "given_back_as_sides_relax_J_per_m2": {"film": 0.15, "ceramic": 0.47}, "contact_angle_degrees": 127, "metal_surface_energy_J_per_m2": 3.24, "ceramic_surface_energy_mean_of_both_faces_J_per_m2": 1.75, "first_layer_above_highest_ceramic_atom_angstrom": 1.59, "first_layer_to_nearest_ceramic_atom": {"Ru–Sc": {"least_angstrom": 2.56, "mean_angstrom": 3.46, "film_atoms": 15, "film_atoms_near_the_least": 3, "near_means_within_angstrom": 0.35}, "Ru–O": {"least_angstrom": 2.08, "mean_angstrom": 2.91, "film_atoms": 15, "film_atoms_near_the_least": 6, "near_means_within_angstrom": 0.35}, "Ru–La": {"least_angstrom": 4.04, "mean_angstrom": 4.37, "film_atoms": 15, "film_atoms_near_the_least": 9, "near_means_within_angstrom": 0.35}}, "in_the_top_angstrom_of_a_cell_of_the_bare_face": "6 O and 3 Sc, over the 3 cells that the film spans, for the reconstruction under the film", "area_angstrom2": 98.2, "film_principal_strains": [0.0419, -0.002], "angle_as_laid_between_film_shortest_in_plane_bond_and_face_shortest_repeat_degrees": 16.2, "k_mesh": [3, 2, 1], "electron_barrier_with_HSE06_edges_eV": 3.0, "ceramic_HSE06_gap_on_its_mesh_eV": 5.86, "barrier_range_over_the_middle_atoms_eV": 0.41, "barrier_definition": "The bulk's HSE06 conduction edge, lined up on the electrostatic potential at the slab's middle atoms, less the slab's r²SCAN+rVV10 Fermi level. The range is the span of those atoms' line-ups. That span is between single sites of a thin, relaxed slab, and isn't the mean's error. In 173 test designs the innermost atoms alone moved the mean by at most about 0.25 eV.", "crystals": ["LaScO₃ is indexed in Pnma, with a = 5.776 Å, b = 8.071 Å, c = 5.665 Å, as DFT relaxed it. It started from the Crystallography Open Database's entry 1532823, which PET-MAD relaxed first."], "structure_relaxed_by_PET_MAD": {"cell_angstrom": [[5.665, 5.776, 0.0], [-11.329, 5.776, 0.0], [0.0, 0.0, 35.498]], "elements": ["Sc", "Sc", "Sc", "O", "O", "O", "O", "O", "O", "La", "La", "La", "La", "La", "La", "O", "O", "O", "O", "O", "O", "O", "O", "O", "O", "O", "O", "Sc", "Sc", "Sc", "Sc", "Sc", "Sc", "O", "O", "O", "O", "O", "O", "La", "La", "La", "La", "La", "La", "O", "O", "O", "O", "O", "O", "O", "O", "O", "O", "O", "O", "Sc", "Sc", "Sc", "Sc", "Sc", "Sc", "O", "O", "O", "O", "O", "O", "La", "La", "La", "La", "La", "La", "O", "O", "O", "O", "O", "O", "O", "O", "O", "O", "O", "O", "Sc", "Sc", "Sc", "Sc", "Sc", "Sc", "O", "O", "O", "O", "O", "O", "La", "La", "La", "La", "La", "La", "O", "O", "O", "O", "O", "O", "O", "O", "O", "O", "O", "O", "Sc", "Sc", "Sc", "Ru", "Ru", "Ru", "Ru", "Ru", "Ru", "Ru", "Ru", "Ru", "Ru", "Ru", "Ru", "Ru", "Ru", "Ru", "Ru", "Ru", "Ru", "Ru", "Ru", "Ru", "Ru", "Ru", "Ru", "Ru", "Ru", "Ru", "Ru", "Ru", "Ru", "Ru", "Ru", "Ru", "Ru", "Ru", "Ru", "Ru", "Ru", "Ru", "Ru", "Ru", "Ru", "Ru", "Ru", "Ru", "Ru", "Ru", "Ru", "Ru", "Ru", "Ru", "Ru", "Ru", "Ru", "Ru", "Ru", "Ru", "Ru", "Ru", "Ru"], "positions_angstrom": [[-2.924, 8.755, 5.5], [2.74, 2.979, 5.5], [-2.924, 2.979, 5.5], [-4.271, 7.543, 5.837], [1.393, 1.767, 5.837], [1.393, 7.543, 5.837], [-3.883, 10.283, 5.894], [1.782, 4.508, 5.894], [-3.883, 4.508, 5.894], [-2.969, 6.034, 7.429], [-8.633, 6.034, 7.429], [2.696, 6.034, 7.429], [-5.485, 9.017, 7.424], [0.179, 3.242, 7.424], [-5.485, 3.242, 7.424], [-2.118, 8.45, 7.278], [-7.783, 8.45, 7.278], [-2.118, 2.675, 7.278], [-6.37, 5.476, 7.501], [4.959, 5.476, 7.501], [-0.705, 5.476, 7.501], [-4.006, 10.343, 9.017], [1.659, 4.567, 9.017], [-4.006, 4.567, 9.017], [-4.473, 7.485, 8.992], [1.191, 1.709, 8.992], [1.191, 7.485, 8.992], [-2.798, 8.665, 9.463], [-8.462, 8.665, 9.463], [-2.798, 2.889, 9.463], [-5.719, 5.791, 9.402], [5.61, 5.791, 9.402], [-0.055, 5.791, 9.402], [-1.674, 6.984, 9.883], [-7.339, 6.984, 9.883], [-1.674, 1.208, 9.883], [-6.839, 4.072, 9.923], [-6.839, 9.847, 9.923], [-1.174, 4.072, 9.923], [-8.449, 5.53, 11.47], [2.88, 5.53, 11.47], [-2.785, 5.53, 11.47], [-0.055, 8.411, 11.471], [-5.719, 8.411, 11.471], [-0.055, 2.636, 11.471], [-3.376, 8.834, 11.447], [2.289, 3.058, 11.447], [-3.376, 3.058, 11.447], [-5.114, 5.961, 11.461], [-10.779, 5.961, 11.461], [0.55, 5.961, 11.461], [-6.822, 4.068, 13.063], [-6.822, 9.844, 13.063], [-1.158, 4.068, 13.063], [-1.675, 6.956, 13.063], [-7.339, 6.956, 13.063], [-1.675, 1.18, 13.063], [-5.665, 5.776, 13.481], [0.0, 0.0, 13.481], [0.0, 5.776, 13.481], [-2.832, 8.664, 13.481], [2.832, 2.888, 13.481], [-2.832, 2.888, 13.481], [-4.497, 7.466, 13.928], [1.167, 1.694, 13.919], [1.152, 7.483, 13.907], [-3.988, 10.361, 13.897], [1.674, 4.584, 13.907], [-3.993, 4.588, 13.91], [-2.921, 6.027, 15.513], [-8.556, 6.034, 15.495], [2.786, 6.009, 15.513], [-5.58, 8.915, 15.507], [0.039, 3.144, 15.487], [-5.604, 3.131, 15.489], [-2.266, 8.457, 15.525], [-7.906, 8.458, 15.512], [-2.334, 2.666, 15.514], [-6.226, 5.549, 15.53], [5.108, 5.564, 15.516], [-0.569, 5.613, 15.486], [-3.982, 10.373, 17.023], [1.679, 4.581, 17.061], [-3.989, 4.625, 17.149], [-4.504, 7.465, 17.112], [1.116, 1.749, 17.099], [1.065, 7.536, 17.198], [-2.871, 8.685, 17.551], [-8.448, 8.645, 17.545], [-2.857, 2.884, 17.536], [-5.688, 5.783, 17.566], [0.014, -0.014, 17.529], [-0.016, 5.755, 17.479], [-1.686, 6.963, 18.045], [-7.396, 6.906, 18.008], [-1.738, 1.114, 17.945], [-6.84, 4.069, 18.102], [-6.747, 9.812, 18.036], [-1.146, 4.016, 17.777], [-8.341, 5.42, 19.672], [2.916, 5.4, 19.632], [-2.904, 5.641, 19.584], [-0.07, 8.311, 19.537], [-5.682, 8.372, 19.696], [0.069, 2.761, 19.344], [-3.474, 8.966, 19.522], [2.317, 3.139, 19.518], [-3.5, 3.207, 19.576], [-5.194, 6.037, 19.602], [-10.554, 5.992, 19.493], [-1.35, 7.2, 21.238], [1.603, 6.921, 21.51], [-6.496, 9.831, 21.339], [0.563, 5.736, 19.457], [-1.332, 4.196, 20.801], [-9.128, 5.699, 22.001], [-1.294, 1.295, 20.835], [-2.634, 2.644, 21.355], [-11.199, 5.771, 21.4], [-0.088, 5.712, 21.409], [-1.299, 7.651, 23.484], [0.656, 9.632, 23.656], [-1.993, 10.4, 23.646], [-4.526, 11.101, 23.772], [-7.307, 11.938, 23.707], [-9.855, 12.668, 23.605], [2.516, 11.477, 23.678], [-0.076, 12.286, 23.66], [-2.754, 13.0, 23.631], [-5.417, 13.874, 23.701], [-8.035, 14.66, 23.872], [-3.901, 8.394, 23.668], [-0.86, 15.063, 23.5], [-3.531, 15.749, 23.677], [-6.15, 16.406, 23.817], [0.281, 8.028, 25.65], [2.145, 10.017, 25.784], [-0.46, 10.717, 25.707], [-3.058, 11.527, 25.774], [-5.749, 12.275, 25.745], [-8.404, 13.017, 25.768], [4.056, 11.957, 25.718], [1.438, 12.66, 25.717], [-1.218, 13.484, 25.649], [-3.835, 14.185, 25.71], [-6.45, 14.921, 25.839], [-2.317, 8.796, 25.671], [-5.018, 9.546, 25.705], [-7.605, 10.329, 25.69], [-4.59, 16.917, 25.73], [-1.221, 7.659, 27.87], [0.667, 9.584, 27.87], [-1.977, 10.354, 27.87], [-4.62, 11.124, 27.87], [-7.264, 11.894, 27.87], [-9.907, 12.664, 27.87], [2.555, 11.509, 27.87], [-0.088, 12.28, 27.87], [-2.732, 13.05, 27.87], [-5.375, 13.82, 27.87], [-8.019, 14.59, 27.87], [-3.865, 8.429, 27.87], [-0.844, 14.975, 27.87], [-3.487, 15.745, 27.87], [-6.131, 16.515, 27.87], [0.289, 8.044, 29.998], [2.177, 9.969, 29.998], [-0.466, 10.739, 29.998], [-3.11, 11.509, 29.998], [-5.753, 12.28, 29.998], [-8.396, 13.05, 29.998], [4.066, 11.894, 29.998], [1.422, 12.665, 29.998], [-1.221, 13.435, 29.998], [-3.865, 14.205, 29.998], [-6.508, 14.975, 29.998], [-2.354, 8.814, 29.998], [-4.998, 9.584, 29.998], [-7.641, 10.354, 29.998], [-4.62, 16.9, 29.998]]}, "structure_relaxed_by_DFT": {"cell_angstrom": [[5.665, 5.776, 0.0], [-11.329, 5.776, 0.0], [0.0, 0.0, 35.498]], "elements": ["Sc", "Sc", "Sc", "O", "O", "O", "O", "O", "O", "La", "La", "La", "La", "La", "La", "O", "O", "O", "O", "O", "O", "O", "O", "O", "O", "O", "O", "Sc", "Sc", "Sc", "Sc", "Sc", "Sc", "O", "O", "O", "O", "O", "O", "La", "La", "La", "La", "La", "La", "O", "O", "O", "O", "O", "O", "O", "O", "O", "O", "O", "O", "Sc", "Sc", "Sc", "Sc", "Sc", "Sc", "O", "O", "O", "O", "O", "O", "La", "La", "La", "La", "La", "La", "O", "O", "O", "O", "O", "O", "O", "O", "O", "O", "O", "O", "Sc", "Sc", "Sc", "Sc", "Sc", "Sc", "O", "O", "O", "O", "O", "O", "La", "La", "La", "La", "La", "La", "O", "O", "O", "O", "O", "O", "O", "O", "O", "O", "O", "O", "Sc", "Sc", "Sc", "Ru", "Ru", "Ru", "Ru", "Ru", "Ru", "Ru", "Ru", "Ru", "Ru", "Ru", "Ru", "Ru", "Ru", "Ru", "Ru", "Ru", "Ru", "Ru", "Ru", "Ru", "Ru", "Ru", "Ru", "Ru", "Ru", "Ru", "Ru", "Ru", "Ru", "Ru", "Ru", "Ru", "Ru", "Ru", "Ru", "Ru", "Ru", "Ru", "Ru", "Ru", "Ru", "Ru", "Ru", "Ru", "Ru", "Ru", "Ru", "Ru", "Ru", "Ru", "Ru", "Ru", "Ru", "Ru", "Ru", "Ru", "Ru", "Ru", "Ru"], "positions_angstrom": [[-2.924, 8.755, 5.5], [2.74, 2.979, 5.5], [-2.924, 2.979, 5.5], [-4.271, 7.543, 5.837], [1.393, 1.767, 5.837], [1.393, 7.543, 5.837], [-3.883, 10.283, 5.894], [1.782, 4.508, 5.894], [-3.883, 4.508, 5.894], [-2.969, 6.034, 7.429], [-8.633, 6.034, 7.429], [2.696, 6.034, 7.429], [-5.485, 9.017, 7.424], [0.179, 3.242, 7.424], [-5.485, 3.242, 7.424], [-2.118, 8.45, 7.278], [-7.783, 8.45, 7.278], [-2.118, 2.675, 7.278], [-6.37, 5.476, 7.501], [4.959, 5.476, 7.501], [-0.705, 5.476, 7.501], [-4.006, 10.343, 9.017], [1.659, 4.567, 9.017], [-4.006, 4.567, 9.017], [-4.473, 7.485, 8.992], [1.191, 1.709, 8.992], [1.191, 7.485, 8.992], [-2.798, 8.665, 9.463], [-8.462, 8.665, 9.463], [-2.798, 2.889, 9.463], [-5.719, 5.791, 9.402], [5.61, 5.791, 9.402], [-0.055, 5.791, 9.402], [-1.674, 6.984, 9.883], [-7.339, 6.984, 9.883], [-1.674, 1.208, 9.883], [-6.839, 4.072, 9.923], [-6.839, 9.847, 9.923], [-1.174, 4.072, 9.923], [-8.449, 5.53, 11.47], [2.88, 5.53, 11.47], [-2.785, 5.53, 11.47], [-0.055, 8.411, 11.471], [-5.719, 8.411, 11.471], [-0.055, 2.636, 11.471], [-3.376, 8.834, 11.447], [2.289, 3.058, 11.447], [-3.376, 3.058, 11.447], [-5.114, 5.961, 11.461], [-10.779, 5.961, 11.461], [0.55, 5.961, 11.461], [-6.822, 4.068, 13.063], [-6.822, 9.844, 13.063], [-1.158, 4.068, 13.063], [-1.675, 6.956, 13.063], [-7.339, 6.956, 13.063], [-1.675, 1.18, 13.063], [-5.665, 5.776, 13.481], [0.0, 0.0, 13.481], [0.0, 5.776, 13.481], [-2.832, 8.664, 13.481], [2.832, 2.888, 13.481], [-2.832, 2.888, 13.481], [-4.494, 7.472, 13.925], [1.172, 1.697, 13.913], [1.156, 7.486, 13.902], [-3.996, 10.36, 13.897], [1.672, 4.588, 13.902], [-3.991, 4.592, 13.907], [-2.907, 6.024, 15.509], [-8.55, 6.039, 15.486], [2.781, 6.009, 15.504], [-5.576, 8.927, 15.499], [0.032, 3.142, 15.483], [-5.598, 3.127, 15.493], [-2.27, 8.467, 15.524], [-7.907, 8.488, 15.503], [-2.343, 2.68, 15.52], [-6.213, 5.572, 15.521], [5.114, 5.607, 15.522], [-0.558, 5.637, 15.489], [-3.988, 10.36, 17.017], [1.682, 4.577, 17.062], [-3.985, 4.624, 17.148], [-4.512, 7.477, 17.152], [1.134, 1.746, 17.093], [1.089, 7.517, 17.199], [-2.86, 8.682, 17.541], [-8.45, 8.648, 17.523], [-2.847, 2.89, 17.545], [-5.679, 5.778, 17.541], [0.039, -0.003, 17.523], [-0.011, 5.745, 17.485], [-1.696, 6.935, 18.042], [-7.406, 6.89, 17.951], [-1.691, 1.136, 18.005], [-6.82, 4.044, 18.038], [-6.75, 9.825, 18.002], [-1.127, 3.997, 17.757], [-8.244, 5.417, 19.65], [2.955, 5.387, 19.625], [-2.944, 5.668, 19.623], [-0.082, 8.302, 19.531], [-5.668, 8.383, 19.62], [0.091, 2.751, 19.346], [-3.437, 8.968, 19.524], [2.341, 3.127, 19.502], [-3.523, 3.194, 19.563], [-5.27, 6.023, 19.597], [-10.489, 5.993, 19.495], [-1.352, 7.16, 21.224], [1.596, 6.926, 21.522], [-6.516, 9.842, 21.283], [0.59, 5.719, 19.453], [-1.343, 4.189, 20.749], [-8.999, 5.644, 22.05], [-1.26, 1.233, 20.966], [-2.621, 2.645, 21.31], [-11.122, 5.715, 21.367], [-0.073, 5.682, 21.373], [-1.288, 7.638, 23.485], [0.644, 9.653, 23.636], [-2.029, 10.426, 23.575], [-4.55, 11.096, 23.753], [-7.311, 11.939, 23.648], [-9.875, 12.689, 23.601], [2.515, 11.474, 23.655], [-0.034, 12.258, 23.613], [-2.787, 13.026, 23.584], [-5.408, 13.888, 23.685], [-8.062, 14.683, 23.813], [-3.901, 8.381, 23.635], [-0.88, 15.074, 23.488], [-3.542, 15.743, 23.64], [-6.159, 16.407, 23.768], [0.276, 8.038, 25.626], [2.141, 10.004, 25.723], [-0.475, 10.734, 25.656], [-3.066, 11.53, 25.737], [-5.757, 12.273, 25.691], [-8.396, 13.031, 25.708], [4.053, 11.938, 25.682], [1.428, 12.673, 25.673], [-1.223, 13.462, 25.612], [-3.838, 14.202, 25.661], [-6.484, 14.944, 25.774], [-2.333, 8.817, 25.616], [-5.014, 9.547, 25.666], [-7.623, 10.347, 25.656], [-4.598, 16.913, 25.687], [-1.232, 7.668, 27.774], [0.657, 9.593, 27.774], [-1.987, 10.364, 27.774], [-4.63, 11.134, 27.774], [-7.274, 11.904, 27.774], [-9.917, 12.674, 27.774], [2.545, 11.519, 27.774], [-0.099, 12.289, 27.774], [-2.742, 13.059, 27.774], [-5.386, 13.829, 27.774], [-8.029, 14.599, 27.774], [-3.875, 8.438, 27.774], [-0.854, 14.984, 27.774], [-3.497, 15.754, 27.774], [-6.141, 16.524, 27.774], [0.279, 8.053, 29.902], [2.167, 9.978, 29.902], [-0.476, 10.749, 29.902], [-3.12, 11.519, 29.902], [-5.763, 12.289, 29.902], [-8.407, 13.059, 29.902], [4.055, 11.904, 29.902], [1.412, 12.674, 29.902], [-1.232, 13.444, 29.902], [-3.875, 14.214, 29.902], [-6.518, 14.984, 29.902], [-2.364, 8.823, 29.902], [-5.008, 9.594, 29.902], [-7.651, 10.364, 29.902], [-4.63, 16.909, 29.902]]}, "notes_on_the_results": {"warnings": ["The ceramic's top, from which the height is taken, is at its highest O, and 0.30 Å above the bare face's. Of the atoms in its outer 1 Å, 3 of 6 O have risen by 0.30 to 0.39 Å, 3 of 6 O have sunk by 0.15 to 0.60 Å and 1 of 3 Sc has sunk by 0.13 Å. The rest have kept their heights within 0.1 Å.", "The lowest reconstruction that was found lies 0.06 J/m² below the bare slab to which the work to part is counted, but doesn't fit this cell. So the work may be up to that much too high. The searches were short, so there may be lower ones."]}, "run_times": ["search of a film's placings with PET-MAD (180 atoms): 192 s on 16 vCPUs (AMD EPYC).", "r²SCAN+rVV10 relaxation of a slab, 6 runs (60 to 180 atoms): 87 to 1,968 s each on 16 vCPUs (AMD EPYC).", "r²SCAN+rVV10 single point of a bare slab, 2 runs (120 atoms): 89 to 150 s each on 16 vCPUs (Intel Xeon).", "r²SCAN+rVV10 single point of a bare film in the DFT code, 2 runs (60 atoms): 66 to 91 s each on 16 vCPUs (Intel Xeon).", "r²SCAN+rVV10 single point of a joined cell, 2 runs (180 atoms): 277 to 330 s each on 16 vCPUs (Intel Xeon).", "r²SCAN+rVV10 single point of a crystal (20 atoms): 7 s on 16 vCPUs (AMD EPYC).", "HSE06 single point of a crystal (20 atoms): 34 s on 16 vCPUs (Intel Xeon).", "search of a film's placings with PET-MAD (180 atoms): 171 s on 16 vCPUs (AMD EPYC).", "r²SCAN+rVV10 relaxation of a joined cell (180 atoms): 756 s on 16 vCPUs (AMD EPYC).", "r²SCAN+rVV10 relaxation of a bare slab, 2 runs (120 atoms): 196 to 934 s each on 16 vCPUs (Intel Xeon).", "r²SCAN+rVV10 relaxation of a bare film in the DFT code, 2 runs (60 atoms): 170 to 385 s each on 16 vCPUs (AMD EPYC, Intel Xeon)."]}